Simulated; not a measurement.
{"material": "amorphous Ti₅₅La₂₇Nb₁₈", "nominal_atomic_percent": {"La": 27.0, "Nb": 18.0, "Ti": 55.0}, "how_its_cells_were_made": "The learned potential PET-MAD-S 1.6 cooled 6 melts of about 100 atoms (starting temperature 1400 to 1600 K) at 11 to 13 K/ps, with its pressure corrected to DFT's, to 45% of their starting temperature, and then to 300 K in a few ps. VASP, in r²SCAN at one k-point, without spin, then relaxed each glass's atoms and volume at 0 K. So fast a quench leaves more disorder than a real glass has, and the composition may really crystallise or unmix.", "caution": "Some of these results are doubtful; see the notes after them.", "cells": 6, "density": {"method": "The volume that VASP's r²SCAN gave after the learned potential's quench.", "known_error": "Against 31 measured amorphous metals it was 3% high on average, and its root-mean-square error in a change was 9%.", "g_per_cm3": 5.87}, "resistivity": {"method": "Calculated by the Kubo–Greenwood formula, in r²SCAN without spin, by our plane-wave PAW DFT code, at 500 eV on a shifted 3×3×3 mesh. The formula's delta function is broadened to a half-width of 0.1 eV at 1/e of its height. The cells' conductivities are averaged over the axes and then over the cells. The structure is VASP's relaxed one, with no thermal motion, so the temperature enters only by the Fermi function. Spin–orbit coupling, localisation beyond the cell, and a real sample's impurities, voids and surfaces are left out.", "known_error": "It narrowly missed our bar on 93 measured amorphous metals with under 40% of Mn, Fe and Co. It was about 10% low on average, and the root-mean-square error of the logarithm was 26% (32% among films), against 53% for one constant. By a split made afterwards, the 71 that are based on transition metals give 21% against 28%, with 83% of clearly different pairs in the right order, where our bar is 85%. All ten that measure over 300 µΩ cm came out at 0.4 to 0.7 of that. Only one of the 93 held nitrogen, and none was a boride or phosphide of an early transition metal.", "numerical_tests": "In tests on other cells, a 4×4×4 mesh moved seven resistivities by −2 to +7%. In PBEsol, 200 atoms moved three glasses' by about 1%, and raised a better conductor's by 19%. Our own sum on VASP's matrix elements agreed within 3% in three cells, in r²SCAN and PBEsol.", "cautions": ["Some of these results are doubtful; see the notes after them."], "at_300_k_microohm_cm": 152.0, "its_standard_error_over_the_cells": 3.0, "by_cell_microohm_cm": {"1": 146.0, "2": 161.0, "3": 148.0, "4": 151.0, "5": 147.0, "6": 165.0}, "at_other_broadenings_microohm_cm": {"0.05 eV": 156.0, "0.2 eV": 149.0, "0.4 eV": 142.0}, "notes_on_the_results": {"cautions": ["In cells 2, 3 and 6, the program found no broadening at which the conductivity is level at 300 K.", "Among the checked alloys that were calculated at 100 to 200 µΩ cm, one constant did as well as this method (22%), so a small difference from another such alloy may not be real."]}}, "thermal_conductivity": {"method": "The electrons' part is from the same Kubo–Greenwood sums, in r²SCAN without spin, by our plane-wave PAW DFT code. The vibrations' part is by the harmonic theory of Allen and Feldman, in r²SCAN without spin, by our plane-wave PAW DFT code. That relaxed the atoms of cells 1 and 2 again, and found the force constants by perturbation theory, at 500 eV and Γ with the levels smeared by 0.2 eV. They were interpolated to 4×4×4 wavevectors, and the theory's delta function was given a standard deviation of 0.43 to 0.45 meV. The structure is frozen at every temperature. Anharmonicity and the long free paths of sound waves are left out.", "known_error": "It failed our check on 17 totals from laboratories, with a root-mean-square error of the logarithm of 44%, against 42% for a guess from one resistivity for all. Without one paper's three Fe–Sn films, whose values are indirect, those are 27 and 39%. By a split made afterwards, the seven non-magnetic ones, all bulk glasses of Zr or Pd, give 9 and 15%, but are too few to judge by. The electrons' part has the resistivity's error. In five non-magnetic glasses the vibrations' part was 0.4 to 0.8 of what the measured total leaves after the Wiedemann–Franz law. Only room temperature was compared.", "cautions": ["Some of these results are doubtful; see the notes after them."], "total_at_300_k_w_per_m_k": 5.23, "electrons_part_at_300_k_w_per_m_k": 4.83, "their_lorenz_number_v2_per_k2": 2.46e-08, "vibrations_part_at_300_k_w_per_m_k": 0.4, "total_by_temperature_w_per_m_k": {"100 K": 1.93, "150 K": 2.78, "200 K": 3.6, "250 K": 4.41, "300 K": 5.23, "400 K": 6.88, "500 K": 8.56, "600 K": 10.3}, "notes_on_the_results": {"cautions": ["In cell 1, some interpolated modes away from Γ are imaginary, and are left out."]}}, "thermopower": {"method": "The same Kubo–Greenwood sums, in r²SCAN without spin, by our plane-wave PAW DFT code.", "known_error": "It isn't converged in the mesh or the broadening, and halving or doubling that flipped its sign in about a third of 270 alloys. In three papers' nine glasses, eight of them based on Ca or Ga, its sign was right, and its root-mean-square error was 4 µV/K, against 6 for guessing zero. It didn't follow their changes with composition.", "at_300_k_microvolt_per_k": 0.1, "its_standard_error_over_the_cells": 0.9, "at_other_broadenings_microvolt_per_k": {"0.05 eV": -0.1, "0.2 eV": 0.8}}, "density_of_states": {"method": "Our sums over the same levels, in r²SCAN without spin, by our plane-wave PAW DFT code, each broadened by exp(−x²/s²) with s = 0.15 eV, and counting both spins.", "known_error": "It wasn't checked against measurements. A measured Sommerfeld coefficient is larger than the bare one, by the electrons' coupling to vibrations and spins.", "at_the_fermi_level_per_ev_and_atom": 1.2, "bare_sommerfeld_coefficient_mj_per_k2_and_mole_of_atoms": 2.9, "by_depth_below_the_fermi_level_per_ev_and_atom": {"0.5 eV": 1.5, "1 eV": 1.52, "1.5 eV": 1.25, "2 eV": 1.04, "2.5 eV": 0.86, "3 eV": 0.44, "3.5 eV": 0.23, "4 eV": 0.13, "4.5 eV": 0.09, "5 eV": 0.07, "5.5 eV": 0.05, "6 eV": 0.0, "6.5 eV": 0.0, "7 eV": 0.0, "7.5 eV": 0.0, "8 eV": 0.0}}, "thermodynamics": {"method": "Our harmonic sums over the modes of cells 1 and 2, in r²SCAN without spin, by our plane-wave PAW DFT code, at constant volume and with no part for electrons or spins.", "known_error": "They weren't checked against measurements. They leave out anharmonicity, expansion, the glass transition and the configurational entropy.", "heat_capacity_j_per_g_k": {"100 K": 0.22, "150 K": 0.261, "200 K": 0.28, "250 K": 0.29, "300 K": 0.296, "400 K": 0.302, "500 K": 0.304, "600 K": 0.306}, "vibrational_entropy_at_300_k_j_per_k_and_mole_of_atoms": 39.8, "zero_point_energy_mev_per_atom": 25.9}, "notes_on_the_results": {"caution": ["Some or all of this alloy's cells have partly unmixed, into domains about as wide as a cell. So the values can depend on the cell's size, and needn't be a uniform glass's."]}, "run_times": ["r²SCAN ground state and Kubo–Greenwood sums in our DFT code, 6 runs (98 to 102 atoms): 550 to 644 s each on 16 vCPUs (AMD EPYC).", "r²SCAN relaxation, perturbation theory and Allen–Feldman sums in our DFT code, 2 runs (98 to 102 atoms): 4,665 to 4,780 s each on 16 vCPUs (AMD EPYC)."]}